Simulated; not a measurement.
{"formula": "Hg3OCl4", "space_group": "P2_13", "property": "phonon spectrum", "method": {"name": "harmonic phonons by finite displacements in r²SCAN", "program": "The DFT code for the forces and phonopy 4.13 for the interpolation, with our own scripts for the force constants and sums", "known_error": "In our tests of r²SCAN on insulators without moments, the highest optical frequency at Γ, without any longitudinal shift, was typically 1.3% from the measured one (91 crystals) and the entropy at 298 K 1.2% (62), with nine in ten within about 6 and 4%, but one soft polar mode was 30% too low."}, "notes": ["The force constants are from frozen waves at 4 distinct wavevectors, on a superlattice that is at least 18 Å across.", "The LO–TO splitting is from Born charges and ε∞ found by perturbation theory with r²SCAN.", "The optical frequencies at Γ are without the shift of the longitudinal modes.", "The sums over the modes are given whether or not the crystal survives to each temperature, and leave out anharmonicity and thermal expansion.", "An instability between the calculated wavevectors could be missed, as could a weak one to a uniform strain.", "The Debye temperature is that of a Debye spectrum with the same mean frequency, and can lie far from the usual one, which rests on the sound waves.", "The dispersion's lines are in the reciprocal axes of the conventional cell, and run from Γ up to the wave that doubles the primitive cell. A point with * is interpolated, which is least sure for the lowest branches, and can make a real mode imaginary. At ζ = 0 the longitudinal modes have their shift for that direction. Only the lowest and the highest modes are listed, and … stands for the rest.", "The values leave out spin–orbit coupling.", "The remaining notes are on the crystal's structure and ground state.", "The gap of a halide in r²SCAN is typically 25 to 35% too narrow, by our tests."], "structure": {"cell": {"a": 9.316}, "sites": [["Hg", "12b", 0.0174, 0.268, 0.4288], ["O", "4a", 0.9296, 0.9296, 0.9296], ["Cl", "4a", 0.321, 0.321, 0.321], ["Cl", "12b", 0.0565, 0.5861, 0.2236]], "relaxed_in": "r²SCAN", "starting_structure": "a measured one from the Crystallography Open Database"}, "values": {"has_imaginary_modes": false, "highest_frequency_cm-1": 596, "optical_frequencies_at_gamma_cm-1": [29, 29, 29, 30, 30, 34, 38, 38, 38, 40, 40, 40, 42, 42, 42, 43, 43, 43, 51, 51, 51, 64, 64, 64, 65, 65, 69, 69, 69, 75, 75, 75, 81, 81, 81, 84, 84, 86, 86, 86, 87, 96, 96, 96, 96, 101, 101, 103, 103, 103, 115, 115, 115, 118, 118, 118, 119, 119, 119, 125, 125, 125, 133, 133, 133, 138, 149, 149, 149, 177, 185, 185, 185, 316, 316, 316, 323, 323, 323, 323, 323, 325, 338, 338, 338, 581, 581, 581, 581, 581, 589, 589, 589], "highest_longitudinal_frequency_at_gamma_cm-1": 596, "frequencies_at_zone_boundary_cm-1": {"X": [20, 20, 21, 21, 28, 28, 32, 32, 34, 34, 37, 37, 38, 38, 40, 40, 40, 40, 45, 45, 45, 45, 49, 49, 64, 64, 68, 68, 68, 68, 73, 73, 74, 74, 75, 75, 80, 80, 83, 83, 86, 86, 90, 90, 96, 96, 97, 97, 98, 98, 102, 102, 110, 110, 115, 115, 119, 119, 120, 120, 125, 125, 127, 127, 130, 130, 135, 135, 145, 145, 149, 149, 181, 181, 188, 188, 314, 314, 320, 320, 323, 323, 324, 324, 333, 333, 340, 340, 580, 580, 582, 582, 586, 586, 593, 593], "M": [20, 20, 23, 23, 25, 25, 31, 31, 34, 34, 37, 37, 40, 40, 40, 40, 42, 42, 44, 44, 46, 46, 47, 47, 65, 65, 67, 67, 68, 68, 73, 73, 74, 74, 77, 77, 80, 80, 84, 84, 87, 87, 87, 87, 95, 95, 97, 97, 97, 97, 100, 100, 108, 108, 115, 115, 121, 121, 122, 122, 125, 125, 128, 128, 130, 130, 134, 134, 144, 144, 149, 149, 184, 184, 185, 185, 314, 314, 317, 317, 324, 324, 326, 326, 332, 332, 341, 341, 581, 581, 581, 581, 588, 588, 591, 591], "R": [26, 26, 26, 26, 27, 27, 27, 27, 33, 33, 33, 33, 36, 36, 36, 36, 43, 43, 43, 43, 47, 47, 47, 47, 68, 68, 68, 68, 72, 72, 72, 72, 77, 77, 77, 77, 80, 80, 80, 80, 83, 83, 83, 83, 98, 98, 98, 98, 101, 101, 101, 101, 109, 109, 109, 109, 123, 123, 123, 123, 125, 125, 125, 125, 133, 133, 133, 133, 146, 146, 146, 146, 184, 184, 184, 184, 315, 315, 315, 315, 325, 325, 325, 325, 338, 338, 338, 338, 580, 580, 580, 580, 591, 591, 591, 591]}, "dispersion_cm-1": {"(ζ, 0, 0)": {"ζ = 0": [0, 0, 0, 29, 29, 29, 30, 30, 34, 38, 38, 38, 40, 40, 40, 42, 42, 42, 43, 43, 43, 51, 51, 52, 64, 64, 65, 65, 65, "…", 581, 581, 581, 581, 587, 589, 589, 596], "ζ = 1/4*": [11, 12, 18, 26, 26, 28, 31, 33, 34, 35, 37, 38, 38, 39, 39, "…", 582, 587, 588, 590, 595], "ζ = 1/2": [20, 20, 21, 21, 28, 28, 32, 32, 34, 34, 37, 37, 38, 38, 40, 40, 40, 40, 45, 45, 45, 45, 49, 49, 64, 64, 68, 68, 68, 68, "…", 340, 340, 581, 581, 582, 582, 586, 586, 593, 593]}, "(ζ, ζ, 0)": {"ζ = 0": [0, 0, 0, 29, 29, 29, 30, 30, 34, 38, 38, 38, 40, 40, 40, 42, 42, 42, 43, 43, 43, 51, 51, 52, 64, 64, 65, 65, 65, "…", 581, 581, 581, 581, 587, 589, 589, 596], "ζ = 1/4*": [12, 16, 23, 26, 26, 28, 30, 32, 34, 34, 36, 37, 38, 38, 40, "…", 583, 586, 588, 590, 595], "ζ = 1/2": [20, 20, 23, 23, 25, 25, 31, 31, 34, 34, 37, 37, 39, 39, 40, 40, 42, 42, 44, 44, 46, 46, 47, 47, 65, 65, 67, 67, 68, 68, "…", 341, 341, 581, 581, 581, 581, 588, 588, 591, 591]}, "(ζ, ζ, ζ)": {"ζ = 0": [0, 0, 0, 29, 29, 29, 30, 30, 34, 38, 38, 38, 40, 40, 40, 42, 42, 42, 43, 43, 43, 51, 51, 52, 64, 64, 65, 65, 65, "…", 581, 581, 581, 581, 587, 589, 589, 596], "ζ = 1/4*": [16, 16, 23, 27, 28, 29, 30, 32, 33, 33, 35, 36, 36, 38, 39, 39, "…", 582, 582, 588, 588, 588, 595], "ζ = 1/2": [26, 26, 26, 26, 27, 27, 27, 27, 33, 33, 33, 33, 36, 36, 36, 36, 43, 43, 43, 43, 47, 47, 47, 47, 68, 68, 68, 68, 72, 72, 72, 72, 77, 77, 77, 77, 80, 80, 80, 80, 83, 83, 83, 83, 98, 98, 98, 98, 101, 101, 101, 101, 109, 109, 109, 109, 123, 123, 123, 123, "…", 315, 315, 315, 315, 325, 325, 325, 325, 338, 338, 338, 338, 580, 580, 580, 580, 591, 591, 591, 591]}}, "density_of_states": {"bin_width_cm-1": 40, "percent_of_modes": [16, 22, 22, 15, 4, 0, 0, 4, 9, 0, 0, 0, 0, 0, 8]}, "mean_frequency_cm-1": 157, "mean_frequency_by_element_cm-1": {"Hg": 78, "O": 426, "Cl": 149}, "debye_temperature_of_the_mean_frequency_K": 301, "widest_gap_cm-1": 238, "branch_groups": [{"branches": 24, "range_cm-1": [0, 52], "kinetic_energy_percent": {"Hg": 87, "Cl": 11}}, {"branches": 44, "range_cm-1": [63, 138], "kinetic_energy_percent": {"Cl": 72, "Hg": 26}}, {"branches": 4, "range_cm-1": [144, 151], "kinetic_energy_percent": {"Cl": 75, "Hg": 23}}, {"branches": 4, "range_cm-1": [177, 190], "kinetic_energy_percent": {"O": 73, "Cl": 13, "Hg": 13}}, {"branches": 12, "range_cm-1": [313, 341], "kinetic_energy_percent": {"Cl": 83, "Hg": 15}}, {"branches": 8, "range_cm-1": [579, 596], "kinetic_energy_percent": {"O": 94}}], "zero_point_energy_meV_per_atom": 29.1, "vibrational_free_energy_meV_per_atom": {"50 K": 27, "100 K": 19, "200 K": -10, "298 K": -49, "600 K": -213, "1000 K": -489}, "vibrational_entropy_J_per_K_mol_atoms": {"50 K": 9.9, "100 K": 20.5, "200 K": 34.2, "298 K": 43.1, "600 K": 59.8, "1000 K": 72.4}, "isochoric_heat_capacity_J_per_K_mol_atoms": {"50 K": 12.4, "100 K": 17.8, "200 K": 21.6, "298 K": 23.1, "600 K": 24.4, "1000 K": 24.7}, "isochoric_specific_heat_at_298_K_J_per_g_K": 0.243, "mean_on_site_force_constant_N_per_m": {"Hg": 161, "O": 213, "Cl": 66}, "rms_displacement_along_one_axis_at_298_K_Å": {"Hg": 0.159, "O": 0.161, "Cl": 0.18}, "rms_displacement_along_one_axis_at_0_K_Å": {"Hg": 0.043, "O": 0.067, "Cl": 0.069}}, "ground_state": {"method": "r²SCAN", "program": "dft", "energy_above_hull_meV_per_atom": 0, "magnetic_order": "none"}, "notes_on_the_results": {"notes": ["The zone's boundary is listed only where a wave doubles the cell. The softest mode there has 81% of its kinetic energy on Hg and 18% on Cl, and moves the atoms mostly across the wavevector."]}, "run_times": {"this_property": ["r²SCAN single point (32 atoms, 32 k-points): 24 s on 4 vCPUs (Intel Xeon).", "r²SCAN single point, 72 runs: from 18 s (32 atoms, 32 k-points) to 2.0 min (64 atoms, 16 k-points) on 16 vCPUs, summing to 77 min.", "r²SCAN DFPT permittivity and Born charges with their ground state (32 atoms, 3×3×3 k-mesh, further k-points of its own for the field's response): 36 s on 16 vCPUs (AMD EPYC).", "phonopy, phonon spectrum and thermal properties from given force constants (32 atoms): 5 s on 4 vCPUs (Intel Xeon).", "phonopy, phonon density of states from given force constants (32 atoms): 2 s on 4 vCPUs (Intel Xeon).", "phonopy, phonon dispersion from given force constants (32 atoms): 2 s on 4 vCPUs (Intel Xeon).", "Together these used 21 vCPU-hours."]}}